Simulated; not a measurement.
{"formula": "Rb4LiAg3F12", "space_group": "Im-3m", "property": "relaxed structure and formation energy", "method": {"name": "r²SCAN", "program": "dft", "known_error": "On oxides and halides in our tests, it missed measured formation enthalpies by 0.07 eV per atom and volumes by 1% on average. Its competing phases and elements may have used any of our builds. Put on one zero, their energies agreed within 0.13 meV per atom in nine of ten, but about one magnetic run in fifty ended in another state."}, "notes": ["A learned potential took the relaxation's first steps, and DFT finished it. No distortion of lower symmetry was looked for, except any that an order of spins or orbitals brings, so the crystal may be unstable against one.", "The hull is built from a list of measured and predicted phases of these elements, in the same method. Most of those were relaxed by a learned potential and then loosely by DFT, which in a few left the potential's cell as it was.", "In our tests the cohesive energies of 22 transition metals missed by 0.4 eV per atom on average, and a compound carries its elements' errors in proportion.", "A label such as F1 counts that element's sites, in the structure's order.", "The formation energy is relative to bcc Rb, bcc Li, fcc Ag and F₂ molecules.", "Our list of phases has no other structure of this formula, so none was compared.", "r²SCAN can choose the wrong magnetic order, or give one to a crystal that really has none."], "caution": "Some of these results are doubtful; see the notes after them.", "values": {"formation_energy_eV_per_atom": -2.218, "energy_above_hull_meV_per_atom": 1, "cohesive_energy_eV_per_atom": 3.4, "band_gap_eV": 0.21, "density_g_per_cm3": 4.73, "volume_Å3_per_atom": 15.82, "magnetic_order": "antiferromagnetic", "kind_of_order_is_decided_in_this_method": true, "net_moment_μB_per_formula_unit": 0.0, "dimensions_of_bonding": 3, "is_polar": false, "nearest_neighbours_Å": {"Ag–F": 2.11, "Li–F": 2.18, "Rb–F": 3.04}, "neighbours": {"Rb": "12 F at 3.04 Å [RbF₁₂ cuboctahedron]", "Li": "6 F at 2.18 Å [LiF₆ octahedron]", "Ag": "6 F (2 at 2.11 and 4 at 2.15 Å) [AgF₆ octahedron]", "F1": "2 Ag at 2.15 Å (180° apart) and 4 Rb at 3.04 Å", "F2": "1 Ag at 2.11 Å, 1 Li at 2.18 Å and 4 Rb at 3.04 Å"}, "shortest_distances_of_other_pairs_Å": {"Rb–Li": 3.72, "Rb–Ag": 3.72}, "lowest_mixture_of_other_formulas": [{"formula": "Rb3LiAg2F9", "space_group": "P-3m1", "share_of_atoms": 0.75, "formation_energy_eV_per_atom": -2.269, "structure_is_from": "Alexandria"}, {"formula": "RbAgF3", "space_group": "I4/mcm", "share_of_atoms": 0.25, "formation_energy_eV_per_atom": -2.067, "structure_is_from": "the Materials Project"}], "energy_above_that_mixture_meV_per_atom": 1}, "structure": {"cell": {"a": 8.584}, "sites": [["Rb", "8c", 0.25, 0.25, 0.25], ["Li", "2a", 0, 0, 0], ["Ag", "6b", 0, 0.5, 0.5], ["F", "12d", 0.25, 0, 0.5], ["F", "12e", 0.254, 0, 0]], "relaxed_in": "r²SCAN", "before_relaxation": {"source": "a guess, made by putting other elements into another crystal's structure, and relaxing or resizing it with learned potentials", "space_group": "Im-3m", "cell": {"a": 8.546}, "sites": [["Rb", "8c", 0.25, 0.25, 0.25], ["Li", "2a", 0, 0, 0], ["Ag", "6b", 0, 0.5, 0.5], ["F", "12d", 0.25, 0, 0.5], ["F", "12e", 0.2524, 0, 0]]}}, "notes_on_the_results": {"notes": ["Through its 6 F, Li shares corners with 6 Ag. Through its 6 F, Ag shares corners with 2 Li and 4 Ag (Ag–F–Ag 180°). That count leaves out Rb.", "The relaxed crystal is itself among the listed phases, one built by analogy with a form of Rb₄NaAg₃F₁₂.", "In its magnetic order, a distortion strains the crystal by up to 2.7% and shifts atoms by up to 0.07 Å, which is averaged out in the structure that is given. Before that averaging, 2/3 of Ag has 6 F (2 at 2.09, 2 at 2.10 and 2 at 2.25 Å) and 1/3 has 6 F (4 at 2.10 and 2 at 2.13 Å).", "Whether the band gap is direct is left open, since the calculated cell, of 40 atoms, is nearly 8 copies of a smaller one, whose bands it folds together.", "Without a U, the gap in r²SCAN of a compound with moments on an open d shell can be several times too narrow."]}, "run_times": {"relaxation_and_ground_state": ["The learned potential PET-MAD, first guess at the structure, which DFT may not use (20 atoms): 12 s on 4 vCPUs (AMD EPYC).", "r²SCAN single point, 5 runs (20 atoms): from 12 s (4×4×4 k-mesh, light settings) to 44 s (4×4×4 k-mesh, spin-polarised, light settings) on 4 vCPUs (Intel Xeon), summing to 2.0 min.", "r²SCAN single point, 7 runs (spin-polarised): from 12 s (40 atoms, 32 k-points, light settings) to 58 s (40 atoms, 128 k-points) on 16 vCPUs (Intel Xeon), summing to 2.4 min.", "r²SCAN relaxation, 3 runs (spin-polarised): from 10 s (20 atoms, 5×5×5 k-mesh, 4 steps) to 60 s (40 atoms, 54 k-points, 8 steps) on 16 vCPUs (Intel Xeon), summing to 83 s.", "r²SCAN single point with band energies, 2 runs (40 atoms, 128 k-points, spin-polarised): 53 s (bands at 20 k-points) and 1.8 min (bands at 43 k-points) on 16 vCPUs (Intel Xeon).", "Together these used 1.9 vCPU-hours."]}}